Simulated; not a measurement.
{"formula": "Na2S", "space_group": "Fm-3m", "property": "point defect", "of": {"defect": "Br on S's site"}, "method": {"name": "HSE06 supercell at one k-point, with the atoms held where r²SCAN left them after a search in PBEsol, and corrected for its size", "program": "VASP 6.6.1, with our DFT code for the band gap and the permittivities, and pydefect 0.10.1 for the correction"}, "notes": ["Charges from +1 to −1 were calculated, in a supercell of 48 atoms whose images lie 11.3 Å apart. There, at one mean-value k-point, away from Γ, VASP relaxed nine defect structures with PBEsol, and then, with r²SCAN, the best at each charge that the defect held. A relaxation stops, often at its first step in the second functional, once it is predicted to gain under 4 meV more in the first or 8 meV in the second, and that gain is counted. One that runs out of steps may have up to 50 meV left. The size correction (after Kumagai and Oba) uses a static permittivity of 6.2.", "Only the nearest neighbours are listed, so longer bonds may be left out.", "The remaining notes are on the crystal's structure and ground state.", "The gap in r²SCAN is typically 20 to 30% too narrow, by our tests."], "caution": "Some of these results are doubtful; see the notes after them.", "values": {"host_band_gap_eV": 3.53, "stable_charges": [1, 0], "transition_levels": [{"charges": "+1/0", "above_valence_band_eV": 3.42, "below_conduction_band_eV": 0.11, "kind": "shallow donor"}]}, "structure": {"cell": {"a": 6.509}, "sites": [["Na", "8c", 0.25, 0.25, 0.25], ["S", "4a", 0, 0, 0]], "relaxed_in": "r²SCAN", "starting_structure": "a measured one from the Crystallography Open Database"}, "ground_state": {"method": "r²SCAN", "program": "our DFT code", "energy_above_hull_meV_per_atom": 0, "magnetic_order": "none"}, "notes_on_the_results": {"notes": ["VASP then ran HSE06 on two of the defect's structures and on the perfect cell, with the atoms held. Those are the states that were stable in r²SCAN or might become so, and the hybrid hasn't tested any other charge. The valence-band top is the perfect cell's highest level, moved by r²SCAN's step from its k-point to the true top, and the gap of 3.5 eV is HSE06's by our DFT code.", "As the Fermi level rises through the gap, the defect's charge goes from +1 to 0. (+1/0) is shallow: no deeper state of its electron was found, and a hydrogen-like model with a calculated band mass of 0.32 free-electron masses binds it by roughly 0.11 eV. No negative state was found to be stable in the gap.", "Counting from the valence-band top, the study from r²SCAN's energies, in the same gap, has (+1/0) shallow, about 0.11 eV from the conduction-band bottom by a hydrogen-like model.", "At a charge of +1, it has 8 Na at 3.03 Å, where S had 8 Na at 2.82 Å.", "In HSE06 some of the charge is in a band at a charge of 0, so that state is left out.", "At a charge of −1 the extra electrons spread widely from each of the search's usual starting structures that settled in PBEsol, whose conduction band lies too low. So three distorted starting structures were relaxed again at a k-point where that band lies 0.99 eV higher. None gave a settled structure with those electrons localised in the gap. A DX centre isn't ruled out.", "These further numbers aren't settled. A state at a charge of 0 isn't counted, since some of the charge is in a band. If it is counted, then by HSE06's own states, at +1 and 0, (+1/0) lies 0.02 eV inside the conduction band. The energy of so spread an electron depends on the cell. At its one k-point, the perfect crystal's lowest empty level lies 0.56 eV above the conduction-band bottom, and the electron gains up to 0.12 eV by exchange with itself.", "A shallow level's depth isn't the hybrid's own, since the model takes its mass and permittivity from the study in r²SCAN. HSE06 often makes so wide a gap too narrow, by a few tenths of an eV or, in the widest, by over 2 eV, so levels may lie further from one edge or both than is given, and one just inside the true gap may be missed.", "The remaining notes are on the crystal's structure and ground state.", "Learned potentials relaxed some other structures of this formula and put them higher, and DFT didn't calculate them, so one may still be lower."], "on_the_method": {"known_error": "Twenty donors' levels were 0.13 eV from measured ones on average, but the eight deeper than 0.1 eV were 0.3 off and the worst 1.2."}}, "run_times": {"this_property": ["Our DFT code, r²SCAN single point (3 atoms, 5×5×5 k-mesh): 5 s on 4 vCPUs (AMD EPYC).", "Our DFT code, HSE06 single point with band energies (3 atoms, 4×4×4 k-mesh, bands at 1 k-point): 8 s on 16 vCPUs (AMD EPYC).", "Our DFT code, r²SCAN single point with band energies (3 atoms, 7×7×7 k-mesh, bands at 4 k-points): 5 s on 4 vCPUs (AMD EPYC).", "Our DFT code, r²SCAN DFPT Γ-point phonons, permittivity and Born charges with their ground state (3 atoms, 5×5×5 k-mesh, further k-points of its own for the field's response): 16 s on 4 vCPUs (Intel Xeon).", "pydefect, finite-size charge corrections, 9 runs: 2 to 4 s each on 4 vCPUs, summing to 32 s.", "Its runs, timed or not, include those on the perfect crystal, and the semilocal search for the defect's structures."]}}